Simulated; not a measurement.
{"molecule": "NiF(OH)", "what": "The cross section and rate for the ionisation of fluoro(hydroxo)nickel by electrons, with its polarisability, in the gas", "formula": "HFNiO", "ligands": {"OH": "hydroxo"}, "about": "Each species is calculated as one molecule in vacuum, in its lowest form found. Molecules are chosen to fill series, and some have never been made.", "series": ["The ions of MF(OH), in the gas", "The ions of Ni(OH)X, in the gas", "The ions of NiFX, in the gas", "The ions of NiF₂₋ₙ(OH)ₙ, in the gas"], "method": {"structure": "The lowest form found of the neutral, a triplet, from starts that the learned potential OrbMol-v2 proposed. It was relaxed in ωB97X-D3(BJ), in PySCF.", "cross_section": "The binary-encounter-Bethe (BEB) model of Kim and Rudd (Phys. Rev. A 50, 3954), a formula with no fitted constant, on the binding and kinetic energies of Hartree–Fock orbitals from PySCF 2.15.1. Those are in def2-TZVP. The level with the largest share (49%) of the orbital that ωB97X-D3(BJ)'s ion lacks is moved to ωB97M-V's vertical ionisation energy, as is any that lies above that, and the others keep Hartree–Fock's energies, which are often too deep. The rates depend strongly on those levels, so they're rougher than the peak. It's the total over all the ions that a collision gives, but leaves out excitation followed by autoionisation. Orbitals of like energies are listed together. Atoms beyond Ne have that basis uncontracted, and SBKJC core potentials, after Huo and Kim (Chem. Phys. Lett. 319, 576). Ionisation from those cores is left out.", "on_G₀W₀'s_levels": "The same sum, on ωB97X-D3(BJ)'s orbitals in that basis, with their binding energies from PySCF's G₀W₀ (density-fitted, by analytic continuation), and with no level moved. Each estimates a band of the photoelectron spectrum, without spin–orbit coupling, though beyond about 20 eV a real band often breaks up into satellites. Levels that DFT puts deeper than 40 eV only keep DFT's energies, and are marked so. A level's make-up is Löwdin's, in the free atoms' orbitals. Each spin has levels of its own, which only roughly stand for the ion's multiplets.", "dipole_and_polarisability": "ωB97M-V without its VV10 term, in PySCF, with all electrons in x2c-TZVPPall and diffuse functions. The polarisability is the electronic part alone, from the dipole in small static fields."}, "checks_against_measurements": ["On 1 measured peak cross section of a transition metal's compound, BEB on Hartree–Fock's levels is off by 0.30 Å² (2.0%), but that is too few to judge. BEB on G₀W₀'s levels is off by 9.7%.", "The rates, and the cross sections away from the peak, aren't checked.", "On 23 measured first photoelectron bands of transition metals' compounds (mostly closed shells), G₀W₀ is off by a mean of 0.25 eV (2.6%) and at most 0.7 eV, which passes the limit of 5% that was set beforehand. Their deeper levels aren't checked.", "On 16 measured polarisabilities (of hydrides, halides, three metallocenes and OsO4), ωB97M-V is off by a mean of 0.31 Å³ (3.6%), which passes the limit of 6% that was set beforehand, as do its trends. It had no case like this one, so this counts as unchecked."], "doubts": ["Some of these results are doubtful; see the notes after them."], "vertical_ionisation_energy_eV": {"ωB97M-V": 11.22, "PBE0-D3(BJ)": 10.98, "r²SCAN-D4": 10.72, "B2GP-PLYP-D3(BJ)": 11.51, "CCSD(T)": 11.38}, "Hartree–Fock_orbitals_[binding_eV,kinetic_eV,electrons]": [[13.1, 57.0, 1], [13.1, 70.4, 2], [13.3, 78.3, 1], [15.1, 121.0, 1, "moved to the ionisation energy"], [15.5, 102.2, 2], [15.6, 80.1, 1], [15.6, 88.3, 1], [15.6, 130.8, 1], [16.9, 88.1, 1], [17.0, 76.9, 1], [17.4, 238.7, 1], [18.7, 190.1, 1], [19.9, 149.0, 1], [19.9, 242.3, 2], [20.9, 222.0, 1], [22.0, 200.1, 1], [22.1, 241.1, 1], [35.0, 74.3, 2], [40.5, 105.3, 2], [87.1, 125.6, 3], [94.1, 127.5, 3], [133.7, 66.2, 1], [139.7, 66.9, 1], [558.5, 794.4, 2], [713.2, 1013.4, 2]], "BEB_cross_section_Å²": {"12 eV": 0.0147, "15 eV": 0.235, "20 eV": 1.08, "30 eV": 2.69, "50 eV": 4.41, "70 eV": 5.14, "100 eV": 5.51, "200 eV": 5.18, "500 eV": 3.58, "1000 eV": 2.34}, "its_peak": {"eV": 117, "Å²": 5.54}, "BEB_rate_coefficient_for_Maxwellian_electrons_m³_per_s": {"kT = 2 eV": {"with_the_methods'_highest_and_lowest_ionisation_energies": [3.3e-17, 3.9e-17]}, "kT = 3 eV": {"with_the_methods'_highest_and_lowest_ionisation_energies": [4.2e-16, 4.5e-16]}, "kT = 5 eV": {"with_the_methods'_highest_and_lowest_ionisation_energies": [4e-15]}}, "on_G₀W₀'s_levels": {"G₀W₀_levels_[binding_eV,kinetic_eV,electrons,make-up]": [[11.7, 172.1, 1, "53% Ni 3d, 28% F 2p"], [12.0, 105.1, 2, "70% O 2p"], [12.1, 126.3, 1, "58% O 2p, 37% Ni 3d"], [12.2, 69.8, 1, "80% O 2p"], [12.4, 222.0, 1, "89% Ni 3d"], [12.7, 159.7, 2, "47% Ni 3d, 36% F 2p"], [13.8, 91.5, 3, "76% F 2p"], [14.0, 243.6, 2, "99% Ni 3d"], [14.1, 126.7, 1, "53% F 2p, 37% Ni 3d"], [15.1, 95.0, 1, "63% F 2p"], [15.3, 116.1, 1, "49% F 2p, 23% Ni 3d"], [16.0, 199.4, 2, "78% Ni 3d"], [17.9, 86.9, 1, "57% O 2p, 21% Ni 3d"], [18.2, 104.4, 1, "49% O 2p, 29% Ni 3d"], [30.9, 75.5, 2, "77% O 2s"], [35.1, 106.9, 2, "94% F 2s"], [75.5, 125.4, 3, "100% Ni 3p", "DFT's"], [77.8, 126.4, 2, "100% Ni 3p", "DFT's"], [79.4, 126.9, 1, "99% Ni 3p", "DFT's"], [116.6, 66.0, 1, "99% Ni 3s", "DFT's"], [119.2, 66.5, 1, "99% Ni 3s", "DFT's"], [523.1, 793.9, 2, "100% O 1s", "DFT's"], [672.3, 1012.9, 2, "100% F 1s", "DFT's"]], "BEB_cross_section_Å²": {"12 eV": 0.00432, "15 eV": 0.434, "20 eV": 1.58, "30 eV": 3.39, "50 eV": 5.31, "70 eV": 6.13, "100 eV": 6.55, "200 eV": 6.18, "500 eV": 4.29, "1000 eV": 2.81}, "its_peak": {"eV": 118, "Å²": 6.6}, "BEB_rate_coefficient_for_Maxwellian_electrons_m³_per_s": {"kT = 2 eV": 5.8e-17, "kT = 3 eV": 6.6e-16, "kT = 5 eV": 5.4e-15, "kT = 10 eV": 3.4e-14}, "agreement": "Its first level, at 11.74 eV, is 5% above ωB97M-V's vertical ionisation energy without its spin–orbit shift. Its peak is 19% above that on Hartree–Fock's levels, and its rate at kT = 3 eV is 54% above theirs."}, "in_ωB97M-V": {"dipole_moment_D": 2.3, "mean_polarisability_Å³": 4.35}, "atoms_in_ωB97X-D3(BJ)_Å": "Ni 0.000 0.000 0.000; F -0.221 1.286 1.142; O 0.232 -1.261 -1.140; H 0.796 -1.315 -1.912", "notes_on_the_results": {"doubts": ["Hartree–Fock's electronic state is only partly like DFT's, so the sum on its levels is rougher than usual.", "In B2GP-PLYP-D3(BJ), NiF(OH)⁺ at the neutral's structure slid away from the electronic state that it started in."]}, "run_times": ["ωB97X-D3(BJ) relaxations of a neutral species, with its vibrations, and its single points in four functionals and with spin–orbit coupling, and its ions at that structure, its Hartree–Fock orbitals and its dipole in small fields, in PySCF (4 atoms): 576 s on 4 vCPUs (AMD EPYC).", "ωB97X-D3(BJ) single points of a neutral and its cation, with the neutral's Hartree–Fock orbitals and G0W0 levels, in PySCF (4 atoms): 67 s on 4 vCPUs (Intel Xeon)."]}